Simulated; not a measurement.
{"step": "a step that breaks Ga136–O153, Ga137–O268 and Ga138–Cl267 and forms Ga136–Cl267, Ga137–O151 and Ga138–O268, which the search gave in place of Ga–Cl + H₂O → Ga–OH + HCl", "site": "a dangling bond on Ga, backed by three N", "place": "0.7 Å into the GaN from interface 1, the Ga face, (0001), of GaN under SiO₂", "stack": "SiO₂ on the polar faces of GaN", "model": "The clean cell has 266 atoms and is 11.5 × 11.5 Å in the plane. It repeats 12 Å of GaN and 13 Å of amorphous SiO₂, with no vacuum. In the plane the GaN has r²SCAN's lattice constant (a = 3.184 Å). The film is one small, fully bonded network of about 2.3 g/cm³, which stands in for the glass. Interface 1 has 12 Ga–O bonds to the film. Interface 2 has seven N–Si and four N–Ga bonds to the film, with four Ga atoms in the film beside it. Both faces' bonding was chosen by counting electrons, to fill every bond and to offset the crystal's polarisation. The cell has one threefold Ga atom and three threefold O atoms. The cell is one of 48 networks that were annealed by switching bonds under a model of springs, with six H atoms on chosen sorts of site. The learned potential PET-MAD relaxed the lowest, and r²SCAN chose among eight for a low energy, a clean gap, a small field in the channel and a usual density. The cell was aged until 47 anneals and pushes with PET-MAD proposed nothing that r²SCAN put 0.01 eV lower. r²SCAN then relaxed its atoms and its period. A real interface has many local structures, and this is only one.", "method": "Plane-wave PAW DFT in our DFT code, with waves that fade out about a cutoff of 510 eV and end at 561, the one k-point (¼, ¼, ¼) and 0.01 eV of Gaussian smearing. A model of springs sketched routes for this step, with its possible partners and the sides from which they meet. PET-MAD and another learned potential followed those, and proposed 2 routes. The meta-GGA r²SCAN took a single point at each one's top, and relaxed the ends of each, with all atoms free in a fixed lattice. It ran a climbing-image nudged elastic band of five inner images on 1 of them. That path dipped under an end, so it was run again from the dip. The screened hybrid HSE06 then relaxed that route's ends and band again. The values in the double range-separated hybrid HISS are single points on HSE06's structures. The values in r²SCAN+rVV10 and the GGA RPBE are single points on r²SCAN's structures. The periodic images of each stage's fitted dipole are removed by this study's own model of layered dielectrics. Every functional's start, top and end were solved with a search for lower electronic states. This is one step at one site of one model, and another mechanism can be lower. The energies have no vibrations, tunnelling or temperature.", "known_errors": "Against 10 measured activation energies of H₂'s reaction with dangling bonds and of the H's loss, with zero-point terms, HSE06 was 0.35 eV off on average (16% of their size). That missed our marks, but beat predicting no change between like cases. The others' mean misses were: HISS 0.36 eV (17%), r²SCAN 0.39 eV (18%). At the Si and Ge of a channel, its barriers counted from H₂ in the gas were on average 0.33 eV too low (21%), and its energies to free an H atom 0.48 eV too high (18%). Some of the measured barriers count from H₂ dissolved in the oxide, which could move that first error by 0.1 eV (6%) either way. Those are all in Si, SiGe, SiC or SiO₂, and no other material's, passivant's or step's energy was checked. In 162 cases drawn at random, a wider search from another seed found a top over 0.1 eV lower in r²SCAN for 11, by up to 1.05 eV (65% of its barrier). In 124 cases, VASP's r²SCAN barrier on the same structures differed by 0.01 eV on average (0.9%).", "notes": ["The path was begun for the named step, so a more direct one between these ends can be much lower.", "In HSE06 and r²SCAN the step between the relaxed ends differs from its name, as O268–H270 is bonded at both ends and Cl267–H270 is parted at both ends."], "conventions": "The reaction energy is the end's less the start's. Each is this route's own local minimum, with the reactants or the products side by side, and their lowest form can lie well under it. Atoms keep their numbers in the clean stack, but for added ones and the site's own H, which follow those, and z runs across the layers. Each near atom is given in one periodic image, so a bond may cross the cell's edge. An IAO charge is an atom's charge in our DFT code's intrinsic atomic orbitals.", "bonds_in_HSE06": {"broken": ["Ga136–O153", "Ga137–O268", "Ga138–Cl267"], "formed": ["Ga136–Cl267", "Ga137–O151", "Ga138–O268"]}, "barrier_eV": {"HSE06": 1.31, "HISS": 1.37, "r²SCAN": 1.33, "r²SCAN+rVV10": 1.33, "RPBE": 1.24}, "reverse_barrier_eV": {"HSE06": 1.67, "HISS": 1.79, "r²SCAN": 1.7, "r²SCAN+rVV10": 1.69, "RPBE": 1.52}, "reaction_energy_eV": {"HSE06": -0.36, "HISS": -0.42, "r²SCAN": -0.37, "r²SCAN+rVV10": -0.36, "RPBE": -0.28}, "agreement_of_the_functionals": {"spread_of_the_barrier": "0.13 eV, or 10% of HSE06's barrier", "all_give_the_reaction_energy_one_sign": true}, "paths": {"HSE06": {"distance_along_it_angstrom": [0.0, 3.03, 5.12, 8.66, 11.77, 14.18, 16.67], "uncorrected_energy_eV": [0.0, 0.05, 0.22, 1.31, 0.41, -0.05, -0.36], "lengths_angstrom": {"Ga136–O153": [2.14, 2.86, 2.89, 3.0, 3.2, 2.85, 2.97], "Ga136–Cl267": [3.48, 2.22, 2.21, 2.32, 2.16, 2.3, 2.27], "Ga137–O151": [2.6, 2.72, 2.63, 2.53, 2.2, 2.34, 2.28], "Ga137–O268": [2.0, 1.88, 1.9, 2.19, 3.72, 3.81, 4.01], "Ga138–Cl267": [2.22, 2.98, 3.05, 3.57, 3.64, 3.38, 3.49], "Ga138–O268": [3.41, 3.93, 3.91, 2.35, 1.89, 1.9, 1.92], "Cl267–H270": [4.08, 3.65, 2.31, 3.25, 3.04, 3.86, 1.97]}}, "r²SCAN": {"distance_along_it_angstrom": [0.0, 2.66, 5.08, 8.28, 11.71, 13.96, 16.43], "uncorrected_energy_eV": [0.0, 0.1, 0.27, 1.33, 0.18, -0.09, -0.37], "lengths_angstrom": {"Ga136–O153": [2.14, 2.78, 2.88, 3.0, 3.17, 2.85, 2.96], "Ga136–Cl267": [3.48, 2.29, 2.24, 2.32, 2.18, 2.29, 2.28], "Ga137–O151": [2.56, 2.7, 2.52, 2.49, 2.16, 2.28, 2.24], "Ga137–O268": [2.01, 1.89, 1.93, 2.18, 3.78, 3.82, 4.01], "Ga138–Cl267": [2.22, 2.74, 3.16, 3.57, 3.65, 3.39, 3.5], "Ga138–O268": [3.4, 3.88, 3.78, 2.35, 1.9, 1.92, 1.93], "Cl267–H270": [4.05, 3.69, 2.76, 3.26, 3.03, 3.86, 1.97]}}}, "rates": {"about": "Estimates as (kT/h) exp(−barrier/kT), with any zero-point term above, and with no entropy or tunnelling. They are for atoms that already lie as at that end, so the supply of a reactant isn't in them. A barrier under 0.15 eV has none, nor has a path with no top between its ends, or an end that is held or that lies over a dip. The isotope ratio is from the harmonic partition functions of the modes above. An error of 0.1 eV is a factor of 18 at 125 °C, and of 6 at 400 °C.", "forward at 125 °C": {"log10_per_second": {"HSE06": -3.7, "HISS": -4.4, "r²SCAN": -3.9, "r²SCAN+rVV10": -3.9, "RPBE": -2.8}, "spread_in_decades": 1.6}, "forward at 400 °C": {"log10_per_second": {"HSE06": 3.3, "HISS": 2.9, "r²SCAN": 3.2, "r²SCAN+rVV10": 3.2, "RPBE": 3.9}, "spread_in_decades": 1.0}, "reverse at 125 °C": {"log10_per_second": {"HSE06": -8.2, "HISS": -9.7, "r²SCAN": -8.6, "r²SCAN+rVV10": -8.5, "RPBE": -6.3}, "spread_in_decades": 3.4}, "reverse at 400 °C": {"log10_per_second": {"HSE06": 0.6, "HISS": -0.3, "r²SCAN": 0.4, "r²SCAN+rVV10": 0.5, "RPBE": 1.8}, "spread_in_decades": 2.1}}, "electrons_in_HSE06": {"gap of GaN, eV": 3.21, "start": {"iao_charges": {"Cl267": -0.19, "O268": -0.63, "H269": 0.41, "H270": 0.41, "Ga138": 0.82}}, "top": {"iao_charges": {"Cl267": -0.14, "O268": -0.64, "H269": 0.37, "H270": 0.39, "Ga138": 0.95}}, "end": {"iao_charges": {"Cl267": -0.2, "O268": -0.64, "H269": 0.4, "H270": 0.37, "Ga138": 0.94}}}, "ends_in_HSE06": {"start": [{"atom": "Cl267", "bonds_angstrom": {"Ga138": 2.22}}, {"atom": "O268", "bonds_angstrom": {"H269": 0.98, "H270": 0.992, "Ga137": 1.999}, "bond_angles_degrees": [108.1, 111.7, 125.4]}, {"atom": "H269", "bonds_angstrom": {"O268": 0.98}}, {"atom": "H270", "bonds_angstrom": {"O268": 0.992}}, {"atom": "Ga138", "bonds_angstrom": {"N124": 1.913, "N125": 1.93, "N122": 1.953, "Cl267": 2.22}, "bond_angles_degrees": [82.2, 103.4, 109.3, 109.9, 121.1, 130.3]}], "end": [{"atom": "Cl267", "bonds_angstrom": {"Ga136": 2.271}}, {"atom": "O268", "bonds_angstrom": {"H270": 0.985, "H269": 0.998, "Ga138": 1.924}, "bond_angles_degrees": [108.7, 110.0, 129.8]}, {"atom": "H269", "bonds_angstrom": {"O268": 0.998}}, {"atom": "H270", "bonds_angstrom": {"O268": 0.985}}, {"atom": "Ga138", "bonds_angstrom": {"N125": 1.897, "N124": 1.906, "N122": 1.922, "O268": 1.924}, "bond_angles_degrees": [87.8, 99.3, 110.6, 111.8, 120.2, 126.1]}]}, "near_atoms_in_HSE06_angstrom": {"start": {"H270": [-0.76, -2.34, -0.2], "O268": [-0.52, -1.43, -0.51], "O266": [0.45, 0.39, 1.35], "H269": [-0.25, -0.85, 0.23], "O151": [2.01, -0.26, -0.67], "Si191": [2.0, 0.01, 0.91], "Si198": [-0.52, 1.49, 2.11], "Ga137": [0.45, -1.61, -2.25], "Ga138": [-0.49, 1.38, -2.44], "O226": [-2.04, 0.94, 2.1], "O259": [-0.21, 2.99, 1.58], "N124": [0.84, 0.12, -2.96], "Cl267": [-1.54, 1.65, -0.51], "O263": [0.97, -3.35, 1.12], "Ga136": [-2.69, -1.06, -2.38], "N121": [-1.28, -2.28, -2.89], "N122": [-2.26, 0.75, -3.01], "O229": [1.66, 3.78, -0.15], "N125": [0.11, 3.16, -2.87], "Si197": [0.89, 4.14, 1.23], "O154": [-0.95, -4.05, -0.36], "H155": [-1.45, 4.58, -0.7], "Si178": [-0.17, -4.5, 1.0], "Ga148": [-3.44, 2.2, -2.35], "O153": [-3.59, -2.22, -0.82], "Ga142": [-1.59, -4.07, -2.13], "Ga141": [-1.24, 4.41, -2.21], "Ga109": [0.92, 0.1, -4.89], "Ga107": [-2.18, 0.82, -4.94], "N93": [-0.39, 1.4, -5.49], "Ga110": [0.1, 3.17, -4.82]}, "top, those over 0.1 Å from the start": {"H270": [0.0, 0.0, 0.0], "O268": [-0.45, -0.25, -0.87], "H269": [-1.38, -0.34, -0.57], "O151": [2.07, -0.34, -0.69], "Si191": [2.06, -0.09, 0.91], "Si198": [-0.59, 1.43, 2.04], "Ga137": [0.56, -1.55, -2.32], "Ga138": [-0.31, 1.35, -2.59], "O226": [-2.08, 0.78, 1.94], "O259": [-0.36, 2.87, 1.32], "N124": [1.03, 0.13, -3.08], "Cl267": [-3.16, 0.38, -0.67], "O263": [0.76, -3.34, 1.09], "Ga136": [-2.6, -0.85, -2.54], "N121": [-1.21, -2.19, -2.81], "N122": [-2.06, 0.93, -3.1], "Si197": [0.78, 4.07, 1.18], "O154": [-1.14, -4.3, -0.36], "H155": [-1.34, 4.33, -0.68], "Si178": [-0.32, -4.55, 0.99], "O153": [-3.98, -2.62, -0.55], "Ga109": [1.04, 0.12, -4.98], "Ga107": [-2.07, 0.91, -5.01], "N93": [-0.27, 1.43, -5.54]}, "end, those over 0.1 Å from the start": {"H270": [-1.24, 0.9, -0.3], "O268": [-1.02, 1.76, -0.7], "H269": [-0.7, 2.4, 0.0], "O151": [1.83, -0.42, -0.73], "Si191": [1.9, -0.12, 0.87], "Ga137": [0.58, -1.57, -2.26], "Ga138": [-0.38, 1.46, -2.49], "O226": [-2.08, 0.88, 1.92], "O259": [-0.32, 2.9, 1.43], "Cl267": [-1.45, -1.06, -0.33], "O263": [0.75, -3.36, 1.05], "Ga136": [-2.47, -0.96, -2.36], "N121": [-1.14, -2.27, -2.91], "N122": [-2.15, 0.88, -2.95], "N125": [0.19, 3.22, -2.91], "O154": [-1.14, -4.37, -0.39], "H155": [-1.33, 4.41, -0.71], "Si178": [-0.34, -4.56, 0.97], "O153": [-4.01, -2.74, -0.56]}}, "run_times": ["r²SCAN relaxation in our DFT code (266 atoms): 59 s on 16 vCPUs (AMD EPYC).", "r²SCAN single point with a search for lower states in our DFT code, 5 runs (266 to 269 atoms): 203 to 339 s each on 16 vCPUs (AMD EPYC, Intel Xeon, Intel Xeon 6975P-C).", "sketches of the reaction's routes from a model of springs: 4 s on 2 vCPUs (AMD EPYC).", "searches for saddles and their ends with a learned potential, and not DFT (269 atoms): 138 s on one shared H100.", "search of the reaction's routes with the learned potential PET-MAD (269 atoms): 1,069 s on 16 vCPUs (AMD EPYC).", "r²SCAN single point in our DFT code, 2 runs (269 atoms): 67 to 68 s each on 16 vCPUs (Intel Xeon).", "r²SCAN relaxation of a reaction's end in our DFT code, 7 runs (266 to 269 atoms): 122 to 469 s each on 16 vCPUs (AMD EPYC, AMD EPYC 9755, Intel Xeon, Intel Xeon 6975P-C).", "r²SCAN elastic band in our DFT code, 2 runs (269 atoms): 1,340 to 1,760 s each on 16 vCPUs (AMD EPYC, Intel Xeon).", "HSE06 relaxation in our DFT code (266 atoms): 371 s on 16 vCPUs (AMD EPYC).", "HSE06 single point with a search for lower states in our DFT code (266 atoms): 41 s on one H200.", "HSE06 relaxation of a reaction's end in our DFT code, 2 runs (266 to 269 atoms): 441 to 808 s each on 16 vCPUs (AMD EPYC, Intel Xeon 6975P-C).", "HSE06 relaxation of a reaction's end in our DFT code (269 atoms): 17 s on one H100.", "HSE06 elastic band in our DFT code (269 atoms): 136 s on one H100.", "HSE06 single point with a search for lower states in our DFT code, 3 runs (269 atoms): 41 to 42 s each on one H100.", "HSE06 single point with a search for lower states in our DFT code (266 atoms): 921 s on 32 vCPUs (Intel Xeon).", "HISS single point with a search for lower states in our DFT code, 3 runs (269 atoms): 56 s each on one H100.", "HISS single point with a search for lower states in our DFT code (266 atoms): 93 s on one H200.", "HISS single point with a search for lower states in our DFT code (266 atoms): 1,177 s on 32 vCPUs (Intel Xeon).", "RPBE single point with a search for lower states in our DFT code, 5 runs (266 to 269 atoms): 110 to 462 s each on 16 vCPUs (AMD EPYC, Intel Xeon).", "r²SCAN+rVV10 single point with a search for lower states in our DFT code, 5 runs (266 to 269 atoms): 140 to 513 s each on 16 vCPUs (AMD EPYC, Intel Xeon)."]}